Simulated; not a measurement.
{"formula": "CaCo5Ge3", "space_group": "Cmcm", "property": "plasma frequency and Fermi velocity", "method": {"name": "r²SCAN", "program": "The DFT code and BoltzTraP2 26.3.1", "known_error": "In our tests on 28 metals, its plasma frequencies missed the measured ones by 13% in the median and were mostly too high, most of all in the magnets Fe and FeSn, at 1.7 and 2.6 times the measured."}, "notes": ["BoltzTraP2 interpolated the bands from 980 irreducible k-points. The sums over the Fermi surface are at 300 K, without spin–orbit coupling. The plasma frequency is Drude's, unscreened. All electrons are taken to have one mean free path λ, which isn't calculated. Correlations that make electrons heavier are left out.", "These are the figures of the magnetic order that is given, and can change much with that order.", "The remaining notes are on the crystal's structure and ground state.", "r²SCAN puts the magnetic metals Cr, Fe and Co too low in energy beside many of their compounds, so one that has been made can seem unstable, most of all where that element is among its competing phases.", "r²SCAN can give a metal moments that are too large, or that the real one lacks, and can choose the wrong order."], "values": {"plasma_frequency_eV": 2.97, "rms_fermi_velocity_1e5_m_per_s": 3.22, "resistivity_times_mean_free_path_1e-16_ohm_m2": 20.2, "lowest_plasma_frequency_eV": 2.15, "highest_plasma_frequency_eV": 3.96, "resistivity_times_mean_free_path_along_best_axis_1e-16_ohm_m2": 10.8, "resistivity_times_mean_free_path_along_worst_axis_1e-16_ohm_m2": 38.0, "spin_polarisation_of_current_percent": 58}, "structure": {"cell": {"a": 3.948, "b": 12.532, "c": 10.686}, "sites": [["Ca", "4c", 0, 0.2021, 0.25], ["Co", "4a", 0, 0, 0], ["Co", "8f", 0, 0.1839, 0.555], ["Co", "8f", 0, 0.4619, 0.1397], ["Ge", "4c", 0, 0.9034, 0.25], ["Ge", "8f", 0, 0.3654, 0.5505]], "relaxed_in": "r²SCAN", "starting_structure": "a calculated one from the Alexandria database"}, "ground_state": {"method": "r²SCAN", "program": "dft", "energy_above_hull_meV_per_atom": 69, "magnetic_order": "ferromagnetic"}, "notes_on_the_results": {"notes": ["The plasma frequency is 3.96 eV along a, 2.47 along c and 2.15 along b, with a root mean square of 2.97.", "The resistivity times λ is 10.8 × 10⁻¹⁶ Ω m² along a, 33.6 along c and 38.0 along b, with a harmonic mean of 20.2.", "The mean plasma frequency is 2.63 eV for the majority spin and 1.37 eV for the minority spin, which add in squares. In these sums the two spins have 0.25 and 0.23 states per eV and atom, with root-mean-square velocities of 3.98 and 2.13 × 10⁵ m/s. With one relaxation time, the current's spin polarisation is 58%, in favour of the majority spin."]}, "run_times": {"this_property": ["r²SCAN single point with band energies, 10 runs (18 atoms, 432 k-points, spin-polarised): from 34 s (bands at 66 k-points) to 4.5 min (bands at 320 k-points) on 16 vCPUs, summing to 19 min.", "BoltzTraP2, band interpolation and Boltzmann transport, 4 runs (18 atoms): from 6 s (21 bands, 66 irreducible k-points) to 10 s (23 bands, 980 irreducible k-points) on 4 vCPUs, summing to 31 s.", "Together these used 5.2 vCPU-hours."]}}